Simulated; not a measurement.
{"formula": "Ba3GdIrO6", "space_group": "R-3c", "property": "refractive index and optical absorption", "method": {"name": "r²SCAN by independent particles, moved to HSE06's gap, without excitons, local fields, phonons or spin–orbit coupling", "program": "dft", "known_error": "We have no test on magnets, and in our tests on 54 other crystals with direct gaps over 1.2 eV, it missed the refractive index measured below the gap by 3% on average."}, "notes": ["In a magnet one shift for all transitions is crude, and those within an ion's own shell, which colour many such crystals, are missing. If p, d or f levels of Ir form a band edge, spin–orbit coupling mixes them, which can brighten a weak or forbidden transition, though not one that parity forbids, and can shrink the spread between polarisations. r²SCAN misplaces the f levels of Gd, so the transitions from or to them are unreliable.", "Spin–orbit coupling, which is left out, narrows the band gap by an estimated 0.20 eV, and may move the onsets by as much.", "The onsets share the error of HSE06's gap. We have no test on such crystals, and in our tests on nine compounds of Pd, Pt or Ir without moments, none an oxide, fluoride or chloride, HSE06 missed the measured gap by 0.3 eV on average, either way.", "The remaining notes are on the crystal's structure and ground state.", "The gap in r²SCAN is typically 20 to 30% too narrow, by our tests.", "With spin–orbit coupling a gap in r²SCAN is usually too narrow, so it needn't be nearer the real one than the gap without.", "r²SCAN can choose the wrong magnetic order, or give one to a crystal that really has none."], "caution": "The crystal's structure or ground state is in some doubt; see the notes after the results.", "values": {"refractive_index_at_long_wavelengths": 2.15, "electronic_permittivity": 4.63, "refractive_index_at_589_nm": 2.22, "refractive_index_at_589_nm_by_polarisation": {"across c": 2.17, "along c": 2.33}, "birefringence_at_long_wavelengths": 0.127, "birefringence_at_589_nm": 0.153, "abbe_number": 19, "onset_of_direct_absorption_at_1_per_μm_eV": 3.31, "onset_above_band_gap_eV": 0.0, "onset_of_direct_absorption_at_10_per_μm_eV": 3.46, "direct_absorption_at_589_nm_per_μm": 0, "efficiency_of_an_ideal_solar_cell_0.5_μm_thick_by_direct_absorption_percent": 2.1}, "structure": {"cell": {"a": 10.309, "c": 11.707}, "sites": [["Ba", "18e", 0.3675, 0, 0.25], ["Gd", "6a", 0, 0, 0.25], ["Ir", "6b", 0, 0, 0], ["O", "36f", 0.0185, 0.1698, 0.3877]], "relaxed_in": "r²SCAN", "starting_structure": "a guess, made by putting other elements into another crystal's structure, and relaxing or resizing it with learned potentials"}, "ground_state": {"method": "r²SCAN", "program": "dft", "energy_above_hull_meV_per_atom": 0, "magnetic_order": "antiferromagnetic", "kind_of_order_is_decided_in_this_method": false}, "notes_on_the_results": {"notes": ["Every transition is moved up by 1.01 eV, which makes the least direct gap 3.31 eV, as in HSE06. That is also its band gap.", "The transition across r²SCAN's least direct gap, at Γ, is weak: its Kane energy 2|p|²/m is 0.55 eV, as a mean over polarisations (0.00 across c and 1.7 along c). The first transition at that point whose mean Kane energy is 1 eV or more lies 2.39 eV higher.", "Some polarisation reaches 1 per μm at 3.31 eV, and at 3.40 eV all of them do, a spread of 0.08 eV. By axis, it is first reached at 3.40 eV across c and 3.31 eV along c.", "Up to 10 eV, the mean ε₂, smoothed by 0.1 eV, has peaks of 1.8 at 3.7 eV, 5.9 at 6.4 eV and 7.1 at 7.8 eV.", "The remaining notes are on the crystal's structure and ground state.", "The magnetic order is undecided, since the lowest states are too close to rank with confidence.", "The gap depends on the order: in r²SCAN and on the same k-points, another state, with a net moment of 7.0 μB per formula unit, has a gap that is 0.09 eV narrower."]}, "run_times": {"this_property": ["HSE06 single point with band energies (22 atoms, 3×3×3 k-mesh, bands at 7 k-points, spin-polarised): 1.9 min on 16 vCPUs (AMD EPYC).", "r²SCAN single point with independent-particle optics (22 atoms, 112 k-points, 239 bands, k·p interpolation between the k-points, spin-polarised): 84 s on 16 vCPUs (Intel Xeon).", "r²SCAN single point with independent-particle optics (22 atoms, 112 k-points, 1 k-point for the optics, 97 empty bands, spin-polarised): 1.7 min on 16 vCPUs (Intel Xeon).", "Together these used 80 vCPU-minutes."]}}